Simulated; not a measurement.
{"formula": "AgRuF7", "space_group": "P2_1/c", "property": "magnetic ground state among collinear orders", "method": {"name": "r²SCAN+rVV10", "program": "dft", "known_error": "On insulators without a U in our tests, it told rightly whether a magnet has a net moment or is an antiferromagnet in 124 of 135, missed measured ordered moments by 0.4 μB on average, and gave an order to 9 of 22 that really have none. Its competing phases and elements may have used one too. Put on one zero, their energies agreed within 0.13 meV per atom in nine of ten, but about one magnetic run in fifty ended in another state."}, "notes": ["The moments are spins alone, and a site's is that within a sphere whose radius is about 0.4 of its atom's shortest bond. That holds only a third to three quarters of a 4d or 5d ion's spin.", "A label such as F2 counts that element's sites, in the structure's order.", "Without a U, the gap in r²SCAN+rVV10 of a compound with moments on an open d shell can be several times too narrow."], "caution": "Some of these results are doubtful; see the notes after them.", "values": {"magnetic_order": "antiferromagnetic", "kind_of_order_is_decided_in_this_method": true, "net_moment_μB_per_formula_unit": 0.0, "site_moments_μB": {"Ag": [0.4, -0.4], "Ru": [1.54, -1.54], "F2": [0.12, -0.12], "F4": [0.15, -0.15], "F5": [0.04, -0.04], "F6": [0.16, -0.16], "F7": [0.14, -0.14]}, "list_of_orders": [{"order": "the ground state's order (spins opposed in all of the Ru–Ru pairs at 4.73 Å, all at 4.90 Å, all at 5.32 Å and none at 5.36 Å)", "energy_meV_per_magnetic_atom": -52}, {"order": "spins opposed in none of the Ru–Ru pairs at 4.73 Å, all at 4.90 Å, none at 5.32 Å and none at 5.36 Å", "energy_meV_per_magnetic_atom": -51}, {"order": "spins opposed in all of the Ru–Ru pairs at 4.73 Å, none at 4.90 Å, none at 5.32 Å and none at 5.36 Å", "energy_meV_per_magnetic_atom": -51}, {"order": "spins opposed in none of the Ru–Ru pairs at 4.73 Å, none at 4.90 Å, all at 5.32 Å and none at 5.36 Å", "energy_meV_per_magnetic_atom": -50}, {"order": "parallel spins (no moment on Ag)", "energy_meV_per_magnetic_atom": 0}]}, "structure": {"cell": {"a": 8.362, "b": 5.349, "c": 11.865, "beta": 112.99}, "sites": [["Ag", "4e", 0.1552, 0.1882, 0.2215], ["Ru", "4e", 0.2868, 0.6943, 0.0563], ["F", "4e", 0.0251, 0.6212, 0.7349], ["F", "4e", 0.0486, 0.7438, 0.4973], ["F", "4e", 0.2741, 0.5267, 0.1957], ["F", "4e", 0.2443, 0.1023, 0.4713], ["F", "4e", 0.3238, -0.0036, 0.1491], ["F", "4e", 0.3053, 0.6311, 0.4294], ["F", "4e", 0.4761, 0.1359, 0.3781]], "relaxed_in": "r²SCAN+rVV10", "starting_structure": "a measured one from the Crystallography Open Database"}, "ground_state": {"method": "r²SCAN+rVV10", "program": "dft", "energy_above_hull_meV_per_atom": 0}, "notes_on_the_results": {"notes": ["By their coarse meshes of k-points, the list's energies can be several meV off.", "Its volume ends 6% smaller than in the measured structure from which it began. The calculation leaves out thermal and zero-point expansion.", "Spins are opposed in all of the Ru–Ru pairs at 4.75 Å and in all at 4.91 Å. The spins form alternating (100) layers, 3.3 to 4.4 Å apart. The pairs that F bridges at over 140° are Ag–F–Ag at 3.96 Å (154°), all opposed; and Ag–F–Ru at 4.37 Å (156°), all parallel.", "This is the lowest state found from 53 collinear starts. The list's distances and energies, per Ru, are from rougher runs with fewer k-points, on the structure relaxed from parallel spins. With the two compared states relaxed and with the full k-points, this state lies 17.3 meV per Ru below the state whose large Ru spins are parallel. The list leaves out further states, from −44 up. In the list, the state at 0 is a metal.", "By our own fit to the orders' energies, the couplings compete. So a non-collinear order, which this search leaves out, may be lower.", "The ground state leaves out spin–orbit coupling, which is strong on Ru, and can change or remove the moments, and with them the order and any gap."]}}